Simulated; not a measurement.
{"formula": "Bi2CoPdO6", "space_group": "P2_1/c", "property": "electronic permittivity and Born charges", "method": {"name": "HSE06 perturbation theory, with the ions held, on the structure from r²SCAN+U (U = 2.3 eV on Co), in its magnetic order", "program": "dft", "known_error": "In our tests of HSE06 on 15 magnetic insulators, beside four in which it gave no value or didn't finish, the electronic permittivity was typically 6% from the measured one, and no crystal's mean error was much over 10%, except in two compounds of Eu, whose values were 20 and 51% too high."}, "notes": ["The indices and the reflectance, at normal incidence, hold well below the gap and above the vibrations, and the polarisability is by Clausius and Mossotti's relation. A single permittivity is a mean over directions, and the single index and the reflectance follow from the mean electronic permittivity. The principal indices are listed lowest first, and the birefringence is their spread.", "Tensors have x along a and y in the plane of a and b, and a Born tensor is that of the atom at its site's listed position, with a row for each direction of the field. An element's sites are numbered in the structure's order.", "The structure's stability wasn't tested in HSE06.", "The values leave out spin–orbit coupling.", "The remaining notes are on the crystal's structure and ground state.", "In our tests on oxides, the gap in r²SCAN with a U missed measured ones by 0.5 eV on average, and was about as often too wide as too narrow.", "r²SCAN+U can choose the wrong magnetic order, or give one to a crystal that really has none."], "caution": "Some of these results are doubtful; see the notes after them.", "values": {"electronic_permittivity": 8.02, "refractive_index": 2.83, "principal_refractive_indices": [2.785, 2.799, 2.91], "birefringence": 0.125, "reflectance_below_the_gap": 0.229, "electronic_polarisability_Å3_per_formula_unit": 20.6, "electronic_permittivity_tensor": [[8.47, 0, -0.02], [0, 7.76, 0], [-0.02, 0, 7.83]], "born_charges_e": [{"site": "Bi", "mean": 4.99, "tensor": [[5.28, -0.51, -0.39], [-0.28, 4.78, -0.08], [-0.05, 0.28, 4.93]]}, {"site": "Co", "mean": 2.47, "tensor": [[2.08, -0.24, 0.31], [0.4, 2.95, 0.6], [-0.4, 0.39, 2.38]]}, {"site": "Pd", "mean": 2.96, "tensor": [[3.41, -0.45, 0.02], [-0.74, 2.53, -0.47], [-0.06, -0.04, 2.94]]}, {"site": "O1", "mean": -2.49, "tensor": [[-2.59, -0.69, -0.46], [-0.79, -2.19, 0.32], [-0.23, 0.42, -2.69]]}, {"site": "O2", "mean": -2.57, "tensor": [[-2.86, 0.19, -0.02], [0.18, -2.13, 0.01], [-0.1, 0.05, -2.72]]}, {"site": "O3", "mean": -2.65, "tensor": [[-2.57, -0.08, 0.7], [-0.26, -3.2, 0.24], [0.62, 0.4, -2.17]]}]}, "structure": {"cell": {"a": 5.441, "b": 5.799, "c": 9.459, "beta": 124.33}, "sites": [["Bi", "4e", 0.2459, 0.0618, 0.7363], ["Co", "2a", 0, 0, 0], ["Pd", "2d", 0.5, 0, 0.5], ["O", "4e", 0.1525, 0.0376, 0.2542], ["O", "4e", 0.2121, 0.6798, 0.0301], ["O", "4e", 0.3612, 0.2137, 0.0606]], "relaxed_in": "r²SCAN+U (U = 2.3 eV on Co)", "starting_structure": "a calculated one from the Open Quantum Materials Database"}, "ground_state": {"method": "r²SCAN+U", "program": "dft", "energy_above_hull_meV_per_atom": 53, "magnetic_order": "antiferromagnetic"}, "notes_on_the_results": {"notes": ["Where the gap without exact exchange is narrow or closed, as it is here, HSE06's electronic permittivity can be far off. In our test on PbS, as HSE06 relaxed it, it was 24% too low."]}, "run_times": {"this_property": ["HSE06 single point (40 atoms, 16 k-points, spin-polarised): 44 min on 16 vCPUs (AMD EPYC).", "HSE06 DFPT permittivity and Born charges with their ground state (40 atoms, 16 k-points, further k-points of its own for the field's response, spin-polarised): 33 min on 32 vCPUs (AMD EPYC).", "Together these used 29 vCPU-hours."]}}